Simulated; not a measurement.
{"formula": "CsErCdTe3", "space_group": "Cmcm", "property": "point defect", "of": {"defect": "Li on Cd's site"}, "method": {"name": "HSE06 supercell at one k-point, with the atoms held where r²SCAN+rVV10 left them after a search in PBEsol, and corrected for its size", "program": "VASP 6.6.1, with our DFT code for the band gap and the permittivities, and pydefect 0.10.1 for the correction"}, "notes": ["Charges from +1 to −1 were calculated, in a supercell of 48 atoms whose images lie 10.7 Å apart. There, at one mean-value k-point, away from Γ, VASP relaxed ten defect structures with PBEsol, and then, with r²SCAN+rVV10, the best at each charge that the defect held. A relaxation stops, often at its first step in the second functional, once it is predicted to gain under 4 meV more in the first or 8 meV in the second, and that gain is counted. One that runs out of steps may have up to 50 meV left. The size correction (after Kumagai and Oba) uses a static permittivity of 7.3 to 14.3 by axis.", "Only the nearest neighbours are listed, so longer bonds may be left out.", "A shallow level's depth isn't the hybrid's own, since the model takes its mass and permittivity from the study in r²SCAN.", "The remaining notes are on the crystal's structure and ground state.", "Er is calculated as trivalent, with its 4f electrons held in the core, so their moment and levels are left out. Its PAW file is pslibrary's, regenerated with an added f projector that was set by agreement with VASP.", "The gap in r²SCAN+rVV10 is typically 20 to 30% too narrow, by our tests.", "With spin–orbit coupling a gap in r²SCAN+rVV10 is usually too narrow, so it needn't be nearer the real one than the gap without.", "The ground state's values with spin–orbit coupling are our DFT code's without it, plus the changes that VASP finds in r²SCAN, since our DFT code can't add it with our PAW files that hold 4f electrons in the core."], "caution": "Some of these results are doubtful; see the notes after them.", "values": {"host_band_gap_eV": 2.2, "stable_charges": [0, -1], "transition_levels": [{"charges": "0/-1", "above_valence_band_eV": 0.05, "below_conduction_band_eV": 2.15, "kind": "shallow acceptor"}]}, "structure": {"cell": {"a": 4.465, "b": 16.732, "c": 11.707}, "sites": [["Cs", "4c", 0, 0.2511, 0.25], ["Er", "4a", 0, 0, 0], ["Cd", "4c", 0, 0.5416, 0.25], ["Te", "4c", 0, 0.9362, 0.25], ["Te", "8f", 0, 0.3762, 0.5435]], "relaxed_in": "r²SCAN+rVV10", "starting_structure": "a measured one from the Crystallography Open Database"}, "ground_state": {"method": "r²SCAN+rVV10", "program": "our DFT code", "energy_above_hull_meV_per_atom": 0, "magnetic_order_without_4f_moments": "none"}, "notes_on_the_results": {"notes": ["VASP then ran HSE06 on three of the defect's structures and on the perfect cell, with the atoms held. Those are the states that were stable in r²SCAN or might become so, and the hybrid hasn't tested any other charge. The valence-band top is the perfect cell's highest level, moved by r²SCAN's step from its k-point to the true top, and the gap of 2.2 eV is HSE06's by our DFT code. These values leave out spin–orbit coupling, which narrows the ground state's gap by 0.26 eV. The 4f electrons of Er are held in the core, so any band edge, level or trapping that they would bring is left out.", "As the Fermi level rises through the gap, the defect's charge goes from 0 to −1. (0/−1) is shallow: no deeper state of its hole was found, and a hydrogen-like model with a calculated band mass of 0.43 free-electron masses binds it by roughly 0.046 eV. No positive state was found to be stable in the gap (though the crossing (+1/−1) lies only 0.11 eV inside the valence band).", "Counting from the valence-band top, the study from r²SCAN+rVV10's energies, in the same gap, has (0/−1) shallow, about 0.046 eV from the valence-band top by a hydrogen-like model.", "At a charge of −1, it has 4 Te at 2.73 to 2.77 Å, where Cd had 4 Te at 2.78 to 2.85 Å.", "In HSE06 some of the charge is in a band at a charge of 0, so that state is left out.", "These further numbers aren't settled. A state at a charge of 0 isn't counted, since some of the charge is in a band. If it is counted, then by HSE06's own states, at +1, 0 and −1, (0/−1) lies 0.07 eV above the valence-band top. The energy of so spread a hole depends on the cell. At its one k-point, the perfect crystal's highest filled level lies 0.16 eV below the valence-band top, and the hole gains up to 0.07 eV by exchange with itself.", "The remaining notes are on the crystal's structure and ground state.", "The ground state's band edges weren't searched for again with spin–orbit coupling, so its gap with that may be too wide."], "on_the_method": {"known_error": "Only two deep acceptors' levels were checked, which were 0.06 and 0.13 eV deeper than measured."}}, "run_times": {"this_property": ["Our DFT code, r²SCAN single point, 2 runs (12 atoms): 7 s (24 k-points) and 13 s (120 k-points) on 4 vCPUs (AMD EPYC).", "Our DFT code, r²SCAN single point with band energies (12 atoms, 24 k-points, bands at 48 k-points): 9 s on 16 vCPUs (AMD EPYC).", "Our DFT code, r²SCAN single point with band energies, 2 runs (12 atoms): 7 s (24 k-points, bands at 8 k-points) and 11 s (81 k-points, bands at 4 k-points) on 4 vCPUs (AMD EPYC).", "Our DFT code, HSE06 single point with band energies (12 atoms, 24 k-points, bands at 1 k-point): 2.1 min on 16 vCPUs (Intel Xeon).", "Our DFT code, r²SCAN DFPT Γ-point phonons, permittivity and Born charges with their ground state (12 atoms, 48 k-points, 256-point k-mesh for the field's response in a reduced basis): 13 min on 16 vCPUs (Intel Xeon).", "pydefect, finite-size charge corrections, 12 runs: 2 to 3 s each on 4 vCPUs (AMD EPYC), summing to 31 s.", "Its runs, timed or not, include those on the perfect crystal, and the semilocal search for the defect's structures."]}}